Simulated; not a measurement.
{"formula": "Sc11Ge10", "space_group": "I4/mmm", "property": "lattice thermal conductivity", "of": {"temperature_K": 600}, "method": {"name": "the phonons' Boltzmann equation with three-phonon, four-phonon and isotope scattering but none by electrons, and wave-like tunnelling between branches, on forces from r²SCAN", "program": "The DFT code, phono3py 4.13 and FourPhonon 1.3, with our own scripts for the force constants", "known_error": "In our test on six metals, against the lattice's part in published calculations that have the electrons' scattering, three came within 15% and three were about 2 to 4 times too high, and four carbides and nitrides that we checked for their high values were 4 to 9 times too high."}, "notes": ["The conductivity is a mean over directions, for the perfect lattice as it is at 0 K, whether or not that survives to this temperature.", "The force constants were fitted to the forces in 34 randomly displaced supercells, without the long-range forces of Born charges, which need a gap.", "In r²SCAN the crystal has no gap, or one of under 0.1 eV. Heat that electrons carry, which is most of a good metal's, is left out, and so is their scattering of phonons. In our test, InAs, InSb and black phosphorus, whose calculated gaps are under 0.1 eV, came within 13% of their measured conductivities. Cu, TiC and θ-TaN came within 15% of the lattice's part in published calculations that have that scattering, but W was 4 times as high. Al was about 2 to 3.5 times as high as published even without it. TiN, HfN, TaC and NbC, which were checked for their high values, were 4 to 9 times as high as published lattice parts.", "The strongest bonds set the cubic forces' share, which says little of a loosely held atom.", "The carriers' medians are weighted by the heat that each mode carries, and that of the free path needn't be the product of the other two. These medians follow whichever modes still carry the heat, so more scattering can raise them.", "Branches are counted from the lowest at each wavevector.", "The phonons' mesh has 150 wavevectors, and a listed mode's share of the heat is that of all its equivalent wavevectors together. The modes nearest Γ also stand for the longer waves that the mesh misses, so their shares, and those of the lowest frequencies, depend on the mesh.", "Tunnelling between branches is in the conductivity, and is left out of the shares of the heat and of the medians.", "The grains' walls are taken to scatter every phonon. The values by axis within one grain have the bulk crystal's tunnelling.", "An element's sites are numbered in the order in which the structure lists them.", "The heat capacity and the diffusivity too are the vibrations' alone.", "The supercells' electrons are smeared by 0.2 eV, which weakens any anomaly that comes from the Fermi surface.", "Wavevectors q are in the reciprocal axes of the conventional cell."], "values": {"conductivity_W_per_m_K": 1.2, "conductivity_by_axis_W_per_m_K": {"a": 1.3, "b": 1.3, "c": 0.99}, "isotopically_pure_conductivity_W_per_m_K": 1.2, "conductivity_in_100_nm_grains_W_per_m_K": 1.1, "conductivity_by_axis_within_one_100_nm_grain_W_per_m_K": {"a": 1.2, "b": 1.2, "c": 0.85}, "frequency_below_which_heat_is_carried_in_100_nm_grains_cm-1": {"50%": 53, "90%": 143}, "percent_of_heat_by_the_lowest_three_branches_in_100_nm_grains": 72, "lattice_thermal_diffusivity_mm2_per_s": 0.58, "isochoric_heat_capacity_MJ_per_m3_K": 2.12, "heat_carriers": {"median_free_path_nm": 15, "median_speed_km_per_s": 3.0, "median_lifetime_ps": 4.2, "percent_of_heat_capacity_that_carries_half_the_heat": 0.35}, "frequency_below_which_heat_is_carried_cm-1": {"50%": 52, "90%": 135}, "percent_of_heat_by_frequency_cm-1": {"0 to 40": 38, "40 to 60": 28, "60 to 80": 14, "80 to 100": 4, "100 to 120": 3, "120 to 140": 4, "140 to 160": 4, "over 160": 5}, "percent_of_heat_by_branch": {"1": 23, "2": 25, "3": 29, "4": 2, "5": 2, "6": 1, "7 to 126": 19}, "modes_that_carry_the_most_heat": [{"branch": 3, "at": "q = (1/5, 0, 0)", "equivalent_wavevectors": 4, "frequency_cm-1": 36, "speed_km_per_s": 5.5, "lifetime_ps": 7.6, "percent_of_heat": 6.6}, {"branch": 3, "at": "q = (1/5, 0, 1/3)", "equivalent_wavevectors": 8, "frequency_cm-1": 53, "speed_km_per_s": 5.0, "lifetime_ps": 4.8, "percent_of_heat": 6.5}, {"branch": 1, "at": "q = (1/5, 0, 0)", "equivalent_wavevectors": 4, "frequency_cm-1": 22, "speed_km_per_s": 3.3, "lifetime_ps": 16, "percent_of_heat": 5.1}, {"branch": 3, "at": "q = (1/5, 1/5, 0)", "equivalent_wavevectors": 4, "frequency_cm-1": 54, "speed_km_per_s": 5.4, "lifetime_ps": 5.9, "percent_of_heat": 4.3}, {"branch": 2, "at": "q = (1/5, 0, 0)", "equivalent_wavevectors": 4, "frequency_cm-1": 24, "speed_km_per_s": 3.6, "lifetime_ps": 11, "percent_of_heat": 4.2}, {"branch": 2, "at": "q = (1/5, 0, 1/3)", "equivalent_wavevectors": 8, "frequency_cm-1": 34, "speed_km_per_s": 3.3, "lifetime_ps": 6.4, "percent_of_heat": 3.8}, {"branch": 3, "at": "q = (1/5, 1/5, 1/3)", "equivalent_wavevectors": 8, "frequency_cm-1": 65, "speed_km_per_s": 4.7, "lifetime_ps": 3.7, "percent_of_heat": 3.8}, {"branch": 3, "at": "q = (0, 0, 1/3)", "equivalent_wavevectors": 2, "frequency_cm-1": 37, "speed_km_per_s": 5.0, "lifetime_ps": 9.1, "percent_of_heat": 3.7}], "heat_capacity_weighted_anharmonic_linewidth_percent_of_frequency": 3.0, "cubic_forces_at_classical_thermal_displacements_percent_of_harmonic": 24, "four_phonon_percent_of_heat_carrying_phonons_scattering": 9, "tunnelling_percent_of_conductivity": 32}, "structure": {"cell": {"a": 10.276, "c": 15.308}, "sites": [["Sc", "4e", 0, 0, 0.3372], ["Sc", "8h", 0.1762, 0.1762, 0], ["Sc", "16n", 0, 0.2521, 0.1895], ["Sc", "16n", 0, 0.3282, 0.3984], ["Ge", "4d", 0, 0.5, 0.25], ["Ge", "4e", 0, 0, 0.1158], ["Ge", "8h", 0.3754, 0.3754, 0], ["Ge", "8i", 0.3564, 0, 0], ["Ge", "16m", 0.2069, 0.2069, 0.3213]], "relaxed_in": "r²SCAN", "starting_structure": "a calculated one from the Materials Project"}, "ground_state": {"method": "r²SCAN", "program": "dft", "energy_above_hull_meV_per_atom": 17, "magnetic_order": "none"}, "notes_on_the_results": {"notes": ["The conductivity would be 8% higher without four-phonon scattering, and unchanged in the relaxation-time approximation.", "Our own correction for the longest sound waves, which phono3py's mesh samples poorly, gives 13% of the conductivity.", "Tunnelling isn't calculated again for the mean values without four-phonon scattering, with one isotope of each element and in grains, but is held at 0.39 W/(m K).", "By the fitted force constants, the lowest optical mode at Γ is 79 cm⁻¹, moving the atoms mostly along c, with 78% of its kinetic energy on Ge (65% on Ge3) and 22% on Sc (21% on Sc4); and the lowest mode of the waves that double the cell, at q = (1/2, 0, 1/2), is 57 cm⁻¹, with 65% of its kinetic energy on Ge (26% on Ge5 and 24% on Ge3) and 35% on Sc (17% on Sc4).", "A separate calculation of its harmonic spectrum, by frozen waves, found no imaginary mode at its own wavevectors."]}, "run_times": {"this_property": ["Drawing of randomly displaced supercells: 4 s on 4 vCPUs (AMD EPYC).", "r²SCAN single point, 38 runs: from 2.3 min (126 atoms, 12 k-points) to 9.5 min (210 atoms, 9 k-points) on 16 vCPUs, summing to 3.4 h.", "phono3py and FourPhonon, phonon Boltzmann transport with three-phonon scattering and randomly sampled four-phonon processes, after a fit of force constants to given forces (42 atoms, 150 three-phonon q-points): 8.7 min on 16 vCPUs (AMD EPYC).", "Together these used 57 vCPU-hours."]}}